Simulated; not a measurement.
{"formula": "Mg2ScTaO6", "space_group": "R3", "property": "large polarons", "method": {"name": "r²SCAN, by Fröhlich's model and Feynman's solution of it, from the band masses, the Born charges and the vibrations at Γ", "program": "dft", "known_error": "In our tests on six simple semiconductors and halides, the electrons' coupling lay within 20% of the value that follows from measurements in five (listed by Devreese, arXiv:cond-mat/0004497) and was half of it in CuCl (whose measured phonon we took from memory), and holes, edges of d or f bands and compounds of Pb, Bi or Po weren't tested."}, "notes": ["Spin–orbit coupling is left out. Where an edge is made of the levels of Ta, other than s levels, it can change that carrier's mass severalfold, and the other values change with the mass.", "Masses are in electron masses, at the polar phonons' energy from each band edge, and α is the Fröhlich coupling. The model leaves out short-range forces, which can trap a carrier whatever its α.", "Here k is in the reciprocal vectors of the cell that is given.", "The remaining notes are on the crystal's structure and ground state.", "In a wide-gap oxide of Ti, V, Nb, Ta, Mo or W, the gap in r²SCAN is typically 0 to 15% below the measured edge of absorption, by our tests.", "With spin–orbit coupling a gap in r²SCAN is usually too narrow, so it needn't be nearer the real one than the gap without."], "values": {"electron_frohlich_coupling": 4.23, "electron_polaron_binding_meV": 382, "electron_polaron_mass_m_e": null, "hole_frohlich_coupling": 3.77, "hole_polaron_binding_meV": 339, "hole_polaron_mass_m_e": null, "mean_longitudinal_polar_phonon_meV": 85}, "structure": {"cell": {"a": 5.201, "c": 14.052}, "sites": [["Mg", "3a", 0, 0, 0], ["Mg", "3a", 0, 0, 0.499], ["Sc", "3a", 0, 0, 0.7123], ["Ta", "3a", 0, 0, 0.2074], ["O", "9b", 0.0327, 0.3444, 0.2715], ["O", "9b", 0.0408, 0.6709, 0.7756]], "relaxed_in": "r²SCAN", "starting_structure": "a calculated one from the Alexandria database"}, "ground_state": {"method": "r²SCAN", "program": "dft", "energy_above_hull_meV_per_atom": 15, "magnetic_order": "none"}, "notes_on_the_results": {"notes": ["ε∞ is 4.00 and ε₀ is 17.9, and 1/ε∞ − 1/ε₀, as a mean over directions, is 0.194. The longitudinal polar modes that screen most lie between 56 and 98 meV.", "Electrons, at a point near k = (0.41, 0.26, 0.06): the conductivity mass is 3.4, and α uses ⟨√m⟩² = 2.9. Summed over the polar modes, α is 4.23, and with a mean phonon of 85 meV the length √(ħ/2mω) is 3.9 Å. The polaron is bound by 382 meV, and its mass is 13. With the band's anisotropy, the coupling adds to the polaron's mass, to first order, as α = 5.55 would in a round band. By direction and band, the masses run from about 1.1 to 11 or more, so one mass stands for them only roughly. The polaron's mass counts as no value, since at so strong a coupling it rises steeply with any error in α, and the carrier may trap itself. Many carriers would lie further from the edge than the band was followed, so the conductivity mass and the polaron's mass are rough.", "Holes, at a point near k = (0, 0, 0.56): the conductivity mass is 2.8, and α uses ⟨√m⟩² = 2.3. Summed over the polar modes, α is 3.77, and with a mean phonon of 85 meV the length √(ħ/2mω) is 4.4 Å. The polaron is bound by 339 meV, and its mass is 6.6. So heavy a carrier, with so short a length, may really be a small polaron, which this model doesn't describe. Another valley at a point near k = (0.35, 0.19, 0.37), 0.08 eV further from the gap, is left out. By another interpolation of the bands, summed over the whole zone with any other valleys, the conductivity mass is about 3.2 instead, so the polaron's mass counts as no value.", "Each band within 0.12 eV of an edge is calculated out to 0.4 Å⁻¹ from it, and interpolated smoothly between the calculated directions. The conductivity mass is from the carriers' mean squared speed in those bands, by Boltzmann's weights. Their kT is set to two fifths of the phonons' energy, so that a parabolic band's current would be carried at that energy.", "For the coupling and the range of masses, a band is taken as a parabola in each direction, which understates α and the polaron's mass where it flattens further out. Where it doesn't reach the phonons' energy, the parabola is fitted where it comes nearest to that, and is rough. In the coupling, a split-off band counts by its Boltzmann factor at 300 K, or is left out if it's over 0.04 eV away and flat in some direction. A polaron's mass is the conductivity mass times the factor that Feynman's whole solution gives for the ellipsoid that best fits its band."]}, "run_times": {"this_property": ["r²SCAN DFPT Γ-point phonons, permittivity and Born charges with their ground state (10 atoms, 98 k-points, further k-points of its own for the field's response): 17 s on 16 vCPUs (AMD EPYC).", "r²SCAN single point with band energies (10 atoms, 98 k-points, bands at 393 k-points): 14 s on 16 vCPUs (AMD EPYC).", "r²SCAN single point with band energies, 9 runs (10 atoms, 98 k-points): from 5 s (bands at 15 k-points) to 18 s (bands at 134 k-points) on 4 vCPUs (AMD EPYC), summing to 69 s.", "r²SCAN single point with band energies, 7 runs (10 atoms, 98 k-points): from 6 s (bands at 15 k-points) to 65 s (bands at 393 k-points) on 4 vCPUs (Intel Xeon), summing to 2.0 min.", "Together these used 21 vCPU-minutes."]}}